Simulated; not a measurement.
{"formula": "C13H10FNO4S", "space_group": "Pc", "property": "effective masses", "method": {"name": "r²SCAN+rVV10 without spin–orbit coupling or phonons, as the bare bands' conductivity masses, averaged over each edge's carriers at 300 K", "program": "The DFT code and BoltzTraP2 26.3.1"}, "notes": ["A carrier's mass is the harmonic mean over directions.", "The distance to the next band is the least at one k-point, among the states within 0.1 eV of the edge.", "A density-of-states mass gives the effective density of states at 300 K, and can lie under the conductivity mass where a band isn't parabolic.", "The calculated cell is nearly 2 copies of a smaller one. That folds the bands, so the next band can be the same one, brought from another wavevector.", "The remaining notes are on the crystal's structure and ground state.", "In a crystal of molecules, the gap in r²SCAN+rVV10 was typically 35 to 45% narrower than by G₀W₀ in our tests."], "values": {"electron_mass_mₑ": 5.0, "electron_masses_by_direction_mₑ": {"along b": 2.7, "at 17° from a": 7.6, "at 17° from the normal to the ab plane": 9.3}, "electron_density_of_states_mass_mₑ": 4.0, "effective_density_of_conduction_states_at_300_K_per_cm3": 2e+20, "distance_to_the_next_conduction_band_eV": 0.0, "hole_mass_mₑ": 4.2, "hole_masses_by_direction_mₑ": {"along a": 1.7, "along b": 10, "along c": 22}, "hole_density_of_states_mass_mₑ": 9.2, "effective_density_of_valence_states_at_300_K_per_cm3": 7e+20, "distance_to_the_next_valence_band_eV": 0.0}, "structure": {"cell": {"a": 12.962, "b": 5.214, "c": 8.741, "beta": 91.33}, "sites": [["C", "2a", 0, 0.0104, 0], ["C", "2a", 0.0029, 0.3703, 0.6614], ["C", "2a", 0.0992, 0.0447, 0.4542], ["C", "2a", 0.1024, 0.422, 0.6154], ["C", "2a", 0.1515, 0.2585, 0.5131], ["C", "2a", 0.2614, 0.3033, 0.4745], ["C", "2a", 0.4679, 0.2068, 0.558], ["C", "2a", 0.5124, 0.0414, 0.453], ["C", "2a", 0.5208, 0.4188, 0.6173], ["C", "2a", 0.6121, 0.0877, 0.406], ["C", "2a", 0.6209, 0.4651, 0.5717], ["C", "2a", 0.6637, 0.2986, 0.4669], ["C", "2a", 0.9543, 0.1512, 0.6049], ["H", "2a", 0.1378, 0.0811, 0.8748], ["H", "2a", 0.1433, 0.4111, 0.159], ["H", "2a", 0.2835, 0.5048, 0.4803], ["H", "2a", 0.2822, 0.2224, 0.3642], ["H", "2a", 0.4693, 0.1229, 0.9107], ["H", "2a", 0.4839, 0.4553, 0.1982], ["H", "2a", 0.6511, 0.0376, 0.8271], ["H", "2a", 0.6661, 0.3753, 0.1156], ["H", "2a", 0.9579, 0.1764, 0.9585], ["H", "2a", 0.9631, 0.4942, 0.7401], ["O", "2a", 0.3224, 0.1283, 0.1092], ["O", "2a", 0.3257, 0.2725, 0.7614], ["O", "2a", 0.8126, 0.2272, 0.7528], ["O", "2a", 0.8128, 0.1162, 0.1132], ["N", "2a", 0.8525, 0.0829, 0.6605], ["S", "2a", 0.3414, 0.1455, 0.6166], ["F", "2a", 0.7607, 0.3422, 0.4237]], "relaxed_in": "r²SCAN+rVV10", "starting_structure": "a measured one from the Crystallography Open Database"}, "ground_state": {"method": "r²SCAN+rVV10", "program": "dft", "energy_above_hull_meV_per_atom": 367, "magnetic_order": "none"}, "notes_on_the_results": {"notes": ["Two bands meet at the valence top, to within 5 meV."], "on_the_method": {"known_error": "We have no test on crystals of molecules or on bands as narrow as its electrons' and holes', whose masses depend strongly on the functional, and whose real carriers often hop as small polarons."}}, "run_times": {"this_property": ["r²SCAN+rVV10 single point with band energies, 6 runs (60 atoms, 18 k-points): from 7 s (bands at 1 k-point) to 3.9 min (bands at 320 k-points) on 16 vCPUs, summing to 12 min.", "BoltzTraP2, band interpolation and Boltzmann transport (60 atoms, 9 bands, 488 irreducible k-points): 5 s on 4 vCPUs (AMD EPYC).", "Together these used 3.3 vCPU-hours."]}}